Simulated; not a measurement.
{"formula": "LiTi8O16", "space_group": "P1", "property": "orbital make-up of the electronic states", "method": {"name": "r²SCAN+U (U = 1.4 eV on Ti), with Löwdin's projections of the states", "program": "our DFT code", "known_error": "In our tests on eleven compounds of Cr to Ni, VASP's U, which acts on other orbitals than our DFT code's, gave the d states 1 to 9 points more of the valence edge, in one made the lowest empty state another band's, and moved the d states' centre up by up to 0.4 eV and the anion's p down by up to 0.6 in the five where those were compared, while another choice of orbitals often changes a share by 10 to 60% of itself."}, "notes": ["Our DFT code projects the states on free atoms' orbitals, made orthogonal by Löwdin's method, and our own script averages over energy, so counts and shares are approximate.", "A shell's centre is the mean energy of the middle 80% of its filled states, over all its element's atoms, and its marks are the means around their 10% and 90% points. Its count includes its share of the bonds, so a formally empty shell has one too.", "What a shell has below the lowest energy that is counted, as in the 2s bands of N, O and F, is left out, so its count can be short.", "Energies are from the valence-band top, and states are counted down to −12 eV. A shell may have gaps between its marks, so its centre is a mean and needn't be a level. Weight in a distant band can pull a mark far out, and the centre too.", "The U lowers the filled states of the shell that it acts on and raises the empty ones, so these figures depend on its size.", "The shares of the highest filled and the lowest empty state are means over any states that are degenerate with them. Those within 0.3 eV can differ, since a flatter band nearby can outweigh that state.", "The rest of the states lies in shells that aren't named, such as most elements' outer s, or in no orbital, as between the atoms. Most metals' empty p shells aren't projected on, so their neighbours' counts and shares take in part of that weight.", "The remaining notes are on the crystal's structure and ground state.", "r²SCAN+U can choose the wrong magnetic order, or give one to a crystal that really has none.", "A U can give moments to a compound with one d electron that really has none, as it does the metal SrVO₃, and VO₂, whose ions really pair."], "caution": "The crystal's structure or ground state is in some doubt; see the notes after the results.", "structure": {"cell": {"a": 5.164, "b": 5.511, "c": 9.263, "alpha": 89.07, "beta": 89.32, "gamma": 89.25}, "sites": [["Li", "1a", 0.0064, 0.0065, -0.0056], ["Ti", "1a", 0.1837, 0.715, 0.7652], ["Ti", "1a", 0.1861, 0.2165, 0.5345], ["Ti", "1a", 0.4186, 0.7257, 0.2701], ["Ti", "1a", 0.4429, 0.2311, 0.0264], ["Ti", "1a", 0.6633, 0.0145, 0.7681], ["Ti", "1a", 0.6835, 0.5242, 0.5287], ["Ti", "1a", 0.9176, 0.0274, 0.2834], ["Ti", "1a", 0.9262, 0.5171, 0.0341], ["O", "1a", 0.0235, 0.0056, 0.6663], ["O", "1a", 0.0131, 0.506, 0.6325], ["O", "1a", 0.0943, 0.7473, 0.1637], ["O", "1a", 0.0988, 0.2358, 0.1347], ["O", "1a", 0.2382, 0.976, 0.3887], ["O", "1a", 0.2481, 0.4783, 0.9128], ["O", "1a", 0.3469, 0.98, 0.8981], ["O", "1a", 0.373, 0.4811, 0.4092], ["O", "1a", 0.5124, 0.2374, 0.6285], ["O", "1a", 0.5097, 0.7226, 0.6685], ["O", "1a", 0.5979, 0.5156, 0.1334], ["O", "1a", 0.6038, 0.0129, 0.169], ["O", "1a", 0.7372, 0.7745, 0.391], ["O", "1a", 0.761, 0.2572, 0.9213], ["O", "1a", 0.8646, 0.7605, 0.8902], ["O", "1a", 0.8718, 0.2749, 0.4136]], "relaxed_in": "r²SCAN+U (U = 1.4 eV on Ti)", "starting_structure": "a calculated one from the Materials Project"}, "values": {"filled_shells": {"Ti 3d": {"electrons_per_atom": 1.9, "centre_eV": -5.67, "lower_mark_eV": -7.0, "upper_mark_eV": -2.8}, "O 2p": {"electrons_per_atom": 4.9, "centre_eV": -4.99, "lower_mark_eV": -6.9, "upper_mark_eV": -3.2}}, "shares_within_0.3_eV_of_the_valence_band_top_percent": {"Ti 3d": 85, "O 2p": 13, "the rest": 2}, "shares_within_0.3_eV_of_the_conduction_band_bottom_percent": {"Ti 3d": 92, "O 2p": 7, "the rest": 1}, "shares_of_the_highest_filled_state_percent": {"Ti 3d": 85, "O 2p": 13, "the rest": 2}, "shares_of_the_lowest_empty_state_percent": {"Ti 3d": 92, "O 2p": 7, "the rest": 1}, "other_spins_edge_below_the_valence_band_top_eV": 2.54, "other_spins_edge_above_the_conduction_band_bottom_eV": 0.02, "top_and_bottom_have_opposite_spins": true}, "ground_state": {"method": "r²SCAN+U", "program": "our DFT code", "energy_above_hull_meV_per_atom": 20, "magnetic_order": "ferromagnetic", "kind_of_order_is_decided_in_this_method": false}, "notes_on_the_results": {"notes": ["The remaining notes are on the crystal's structure and ground state.", "The magnetic order is undecided, since the lowest states are too close to rank with confidence.", "The electrons with a U may settle in several states, and this is the lowest that a search found in this cell."]}, "run_times": {"this_property": ["Our DFT code, r²SCAN+U single point with density of states (25 atoms, 144 k-points, 660-point k-mesh for the density of states, spin-polarised): 12 min on 16 vCPUs (Intel Xeon)."]}}